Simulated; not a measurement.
{"material": "amorphous Mg₅₃Si₄₇ oxynitride with 11% N", "family": "silicate, aluminate and oxynitride glasses", "design": {"Al": 0, "Mg": 53, "Sr": 0, "La": 0, "Y": 0, "Sc": 0, "Ta": 0, "Ti": 0, "nitrogen": 11}, "nominal_atomic_percent": {"Mg": 22.14, "Si": 19.64, "O": 51.81, "N": 6.4}, "method": "A learned potential (a NEP fitted to r²SCAN) cooled 16 melts of about 402 atoms from 3915 K at 7 K/ps in LAMMPS. Anions were kept from pairing in the melts, and any percentage of N in the name is of the anions. The densities and neighbours are the potential's, at 300 K, over the 16 that stayed amorphous. The mean coordination counts the anions around a cation, which lie within 2.7 Å of Mg and 2.1 Å of Si, or 0.1 Å more for nitrogen. The neighbours are counted in the same way. The rest are means over small cells, which the potential quenched faster. r²SCAN in the DFT code relaxed the atoms without spin, in a cell whose volume the potential had set, and HSE06 was run on the result. A gap lies between a cell's highest filled and lowest empty levels at Γ, so tail and defect states count. The formation energy is from the elements' crystals and O₂ and N₂ molecules, with no correction. The quench is many orders of magnitude faster than any real melt's, and the glass has no hydrogen or pores, so a deposited film may be denser or lighter. This composition may crystallise, unmix or lose nitrogen when it is really melted.", "check_against_measurements": {"summary": "This method's density was compared with 56 measurements on bulk silicate, aluminate and oxynitride glasses, of which 23 were new after the potential's last refit. It was 4% low on average and 11% low at worst, in the only glass with Ta, and a change between two glasses was off by 3.7% (root mean square). Only one glass had Ti, and every one with nitrogen also had Mg, Sr, Sc, Y or La. The number density is the same quantity over the known mean mass, so it has the same errors. No deposited film was compared, and nor was any gap, formation energy or coordination number.", "properties": {"density": {"bar": "met", "least_change_taken_as_resolved": "8%"}, "number density": {"bar": "met", "least_change_taken_as_resolved": "8%"}}}, "density_g_per_cm3": {"mean": 2.731, "standard_error": 0.008}, "atoms_per_nm3": {"mean": 81.894, "standard_error": 0.235}, "mean_coordination": {"mean": 4.426, "standard_error": 0.009}, "formation_energy_ev_per_atom": {"mean": -2.703, "standard_error": 0.013}, "r2scan_gap_ev": {"mean": 3.569, "standard_error": 0.061}, "hse06_gap_ev": {"mean": 4.507, "standard_error": 0.055}, "each_glass_density_g_per_cm3": [2.699, 2.747, 2.708, 2.787, 2.735, 2.754, 2.745, 2.751, 2.723, 2.664, 2.777, 2.747, 2.725, 2.723, 2.695, 2.719], "neighbours": {"Mg": {"O": {"number": 4.399, "distance_angstrom": 2.089}, "N": {"number": 0.404, "distance_angstrom": 2.207}}, "Si": {"O": {"number": 3.289, "distance_angstrom": 1.643}, "N": {"number": 0.712, "distance_angstrom": 1.712}}}, "small_cells": {"asked": 6, "relaxed": 6, "with_hse06": 6, "whose_relaxation_ended_early": 0, "with_crystalline_order": 0}, "run_times": ["a learned potential's quench at 7 K/ps in LAMMPS, 4 melts to a run, 4 runs (402 atoms): 3,994 to 4,113 s each on 4 vCPUs (AMD EPYC).", "a learned potential's quench of 6 small cells in LAMMPS (81 atoms): 332 s on 4 vCPUs (AMD EPYC).", "r²SCAN relaxation, 6 runs (77 to 81 atoms): 27 to 73 s each on 16 vCPUs (AMD EPYC, Intel Xeon).", "r²SCAN single point, 6 runs (77 to 81 atoms): 6 to 9 s each on 16 vCPUs (AMD EPYC, Intel Xeon).", "HSE06 single point, 6 runs (77 to 81 atoms): 14 to 50 s each on 16 vCPUs (AMD EPYC, Intel Xeon)."]}